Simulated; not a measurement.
{"material": "amorphous Si₅₄Ge₄₆ oxide", "family": "silicate glasses and oxynitrides", "design": {"base": "Si", "second": "Ge", "second_percent": 46, "third": null, "third_percent": 0, "fourth": null, "fourth_percent": 0, "nitrogen": 0}, "nominal_atomic_percent": {"Ge": 15.33, "O": 66.67, "Si": 18.0}, "method": "One cell of this glass, which learned potentials quenched from the melt and DFT then relaxed. One cell's values scatter about the glass's. Springs kept the hot anions from pairing. So fast a quench leaves more disorder than a real glass has, and the composition may really crystallise or unmix. VASP then calculated the cells in r²SCAN+rVV10 at one k-point, without spin. A cell counts as relaxed if no force is over 0.15 eV/Å. A learned potential proposes how the ions follow a strain or a field, and directions in which it slides are pinned. That can leave one cell's modulus a fifth too high. The moduli are Voigt's averages, an upper bound. Neighbours are counted within 1.32 times the cation's usual distance to its three nearest anions, and their means are over the cations. The mean bond length averages each kind of bond's median. The formation energy is from the elements' crystals and molecules, whose runs had their own cutoff and k-meshes, with no correction. The electrons' responses are plain r²SCAN's. The spectrum is of independent electrons on a finer mesh, with the empty bands raised by HSE06's shift. Tauc's line is fitted where α is 30,000 to 200,000 per cm, and no gap is given where it ends well below the cells' lowest transitions. The index is at 633 nm, from ε∞ in a finite field, with that spectrum's dispersion.", "check_against_measurements": {"summary": "Against measurements on dense films and bulk glasses of oxides and oxynitrides, this method's mean error, and its root-mean-square error in a change, were: density 1% low and 5% (45 cases); Young's modulus 18% low and 21% (29 cases); index 1% high and 3% (34 cases); dielectric constant κ 3% low and 37% (76 cases); Tauc gap 13% low and 23% (31 cases, and 1 with no value). Over amorphous materials of all sorts, they were 1% high and 2% for 50 bond lengths, and 1% high and 13% for 53 coordination numbers. No formation energy or thermal conductivity was compared.", "properties": {"density": {"bar": "met", "least_change_taken_as_resolved": "12%"}, "Young's modulus": {"bar": "missed, with an error in a change of 21% (23% among films), against a bar of 11% and 64% for predicting no change", "least_change_taken_as_resolved": "26%"}, "refractive index": {"bar": "missed, with an error in a change of 4.1% among films, against a bar of 3.5% and 19% for predicting no change", "least_change_taken_as_resolved": "7%"}, "dielectric constant κ": {"bar": "missed, with an error in a change of 37% (45% among films), against a bar of 15% and 90% for predicting no change", "least_change_taken_as_resolved": "57%"}, "Tauc gap": {"bar": "missed, with an error in a change of 23%, against a bar of 9% and 39% for predicting no change", "least_change_taken_as_resolved": "26%"}, "mean bond length": {"bar": "missed, with an error in a change of 2.7% among films, against a bar of 2% and 22% for predicting no change", "least_change_taken_as_resolved": "4%"}, "mean coordination number": {"bar": "missed, with an error in a change of 13% (15% among films), against a bar of 10% and 69% for predicting no change", "least_change_taken_as_resolved": "17%"}}}, "atoms_in_the_cell": {"Ge": 15, "O": 66, "Si": 18}, "density_g_per_cm3": 2.736, "youngs_modulus_gpa": 55.886, "mean_coordination": 4.0, "mean_bond_length_angstrom": 1.673, "formation_energy_ev_per_atom": -2.43, "static_dielectric_constant": 4.215, "refractive_index": 1.504, "tauc_gap_ev": 6.171, "bulk_modulus_gpa": 34.566, "shear_modulus_gpa": 22.708, "electronic_dielectric_constant": 2.232, "hse06_gap_between_levels_at_gamma_ev": 5.985, "failures": [], "structure_from_the_learned_potential": {"cubic_cell_side_angstrom": 11.753, "positions_angstrom": {"Ge": [[6.962, 9.917, 8.265], [3.074, 6.886, 8.979], [2.814, 4.194, 0.312], [6.304, 9.276, 5.282], [2.878, 9.005, 1.536], [7.134, 2.363, 2.202], [8.446, 5.567, 11.009], [0.704, 2.07, 0.983], [11.685, 0.201, 8.706], [1.292, 6.874, 11.622], [9.355, 2.621, 11.458], [7.756, 2.21, 6.251], [8.557, 7.666, 1.604], [1.203, 11.014, 11.7], [4.815, 4.367, 2.679]], "O": [[4.673, 3.882, 4.333], [11.367, 7.296, 11.734], [1.705, 0.762, 6.028], [7.339, 11.445, 8.979], [8.355, 1.808, 7.821], [1.448, 9.918, 5.377], [6.888, 8.075, 1.717], [0.046, 1.726, 7.81], [10.091, 3.636, 3.453], [5.257, 9.612, 8.442], [0.093, 2.675, 5.184], [7.454, 3.241, 3.663], [0.903, 0.084, 10.176], [11.37, 9.715, 3.466], [2.302, 5.437, 8.402], [10.986, 2.136, 0.041], [9.406, 4.165, 10.673], [0.629, 2.792, 2.555], [5.511, 5.985, 2.64], [9.16, 6.689, 9.92], [1.112, 7.615, 4.161], [4.711, 8.982, 5.885], [5.075, 6.823, 0.201], [10.244, 7.9, 7.839], [7.888, 8.697, 9.051], [8.918, 10.633, 3.71], [4.225, 4.476, 11.071], [11.715, 9.877, 0.357], [5.596, 3.071, 1.744], [10.376, 9.068, 10.007], [2.064, 7.578, 10.222], [3.146, 8.106, 7.76], [9.984, 11.705, 8.913], [4.171, 4.554, 6.795], [7.361, 9.844, 6.566], [1.42, 5.151, 11.614], [2.157, 9.759, 2.911], [8.532, 6.771, 6.364], [2.722, 10.123, 0.168], [2.098, 7.467, 1.282], [4.719, 6.48, 9.423], [1.992, 5.764, 5.84], [2.135, 2.61, 0.114], [8.636, 6.044, 0.941], [9.372, 8.003, 3.095], [1.914, 3.295, 6.908], [6.872, 7.783, 4.588], [0.479, 5.03, 3.903], [6.76, 5.241, 10.637], [6.347, 5.438, 5.737], [8.376, 2.827, 1.111], [0.556, 10.737, 7.642], [3.178, 10.678, 7.198], [7.854, 0.804, 5.207], [3.225, 4.49, 1.985], [9.93, 8.843, 5.44], [9.274, 8.83, 0.537], [8.388, 5.603, 4.086], [6.122, 2.835, 6.335], [6.333, 10.577, 4.138], [11.153, 6.493, 5.811], [4.459, 8.526, 2.082], [1.085, 0.402, 1.248], [8.83, 3.513, 5.768], [7.243, 0.67, 2.585], [8.526, 1.477, 10.455]], "Si": [[9.865, 9.331, 3.899], [5.357, 4.164, 5.783], [2.581, 4.752, 6.958], [9.381, 8.097, 9.175], [1.728, 10.973, 6.543], [10.705, 8.778, 11.551], [0.918, 2.113, 6.474], [5.468, 7.321, 1.687], [9.984, 7.488, 6.322], [8.572, 0.744, 9.013], [7.495, 6.41, 5.186], [0.747, 6.247, 4.933], [7.607, 11.575, 3.936], [8.747, 4.03, 4.226], [1.077, 9.23, 3.979], [5.225, 5.736, 10.769], [4.085, 9.349, 7.342], [11.671, 3.518, 3.8]]}}, "structure_relaxed_by_dft": {"cubic_cell_side_angstrom": 11.718, "positions_angstrom": {"Ge": [[6.935, 9.878, 8.234], [3.041, 6.875, 8.962], [2.808, 4.172, 0.299], [6.266, 9.26, 5.248], [2.893, 8.971, 1.532], [7.1, 2.365, 2.178], [8.439, 5.545, 10.971], [0.714, 2.046, 0.982], [11.641, 0.188, 8.685], [1.271, 6.848, 11.604], [9.326, 2.61, 11.419], [7.741, 2.215, 6.23], [8.552, 7.63, 1.613], [1.228, 10.967, 11.665], [4.785, 4.35, 2.685]], "O": [[4.619, 3.873, 4.342], [11.306, 7.259, 0.003], [1.681, 0.759, 6.011], [7.294, 11.414, 8.941], [8.342, 1.812, 7.799], [1.453, 9.877, 5.365], [6.884, 8.039, 1.708], [0.03, 1.718, 7.796], [10.054, 3.623, 3.416], [5.234, 9.554, 8.417], [0.062, 2.66, 5.169], [7.411, 3.242, 3.647], [0.91, 0.085, 10.148], [11.348, 9.704, 3.443], [2.268, 5.417, 8.404], [10.943, 2.087, 0.06], [9.402, 4.145, 10.616], [0.644, 2.772, 2.551], [5.519, 5.952, 2.651], [9.158, 6.67, 9.889], [1.116, 7.593, 4.13], [4.673, 8.963, 5.854], [5.047, 6.787, 0.216], [10.241, 7.876, 7.817], [7.876, 8.667, 9.016], [8.881, 10.587, 3.69], [4.221, 4.448, 11.021], [11.716, 9.823, 0.377], [5.546, 3.049, 1.741], [10.358, 9.056, 9.986], [2.038, 7.574, 10.206], [3.103, 8.084, 7.728], [9.939, 11.647, 8.883], [4.157, 4.552, 6.809], [7.335, 9.807, 6.533], [1.405, 5.124, 11.573], [2.172, 9.741, 2.9], [8.502, 6.772, 6.333], [2.753, 10.08, 0.153], [2.096, 7.435, 1.293], [4.693, 6.479, 9.395], [1.988, 5.76, 5.837], [2.132, 2.584, 0.092], [8.637, 6.008, 0.945], [9.376, 7.959, 3.103], [1.894, 3.289, 6.885], [6.837, 7.77, 4.549], [0.486, 5.007, 3.89], [6.75, 5.239, 10.595], [6.323, 5.428, 5.717], [8.319, 2.886, 1.082], [0.545, 10.685, 7.623], [3.169, 10.662, 7.19], [7.852, 0.813, 5.182], [3.199, 4.492, 1.977], [9.92, 8.841, 5.434], [9.247, 8.822, 0.556], [8.356, 5.602, 4.048], [6.104, 2.828, 6.318], [6.295, 10.576, 4.118], [11.114, 6.47, 5.777], [4.461, 8.487, 2.107], [1.104, 0.382, 1.26], [8.803, 3.526, 5.742], [7.256, 0.675, 2.552], [8.489, 1.46, 10.433]], "Si": [[9.85, 9.307, 3.887], [5.329, 4.157, 5.78], [2.563, 4.742, 6.956], [9.374, 8.078, 9.147], [1.718, 10.937, 6.527], [10.675, 8.754, 11.531], [0.893, 2.109, 6.458], [5.465, 7.284, 1.697], [9.963, 7.476, 6.3], [8.534, 0.737, 8.988], [7.465, 6.403, 5.155], [0.752, 6.23, 4.911], [7.587, 11.549, 3.913], [8.715, 4.029, 4.194], [1.086, 9.208, 3.958], [5.211, 5.718, 10.732], [4.056, 9.319, 7.319], [11.63, 3.502, 3.782]]}}, "run_times": ["melt and quench on the learned potential PET-MAD-S 1.6 (with VASP's single points, to correct its pressure), 6 runs (99 to 102 atoms): 4,072 to 9,634 s each on 4 vCPUs (AMD EPYC, Intel Xeon).", "r²SCAN+rVV10 relaxation in VASP, 6 runs (99 to 102 atoms): 700 to 1,751 s each on 16 vCPUs (AMD EPYC, Intel Xeon).", "r²SCAN response to a field in VASP, 4 runs (99 to 102 atoms): 1,084 to 3,239 s each on 16 vCPUs (AMD EPYC, Intel Xeon).", "r²SCAN+rVV10 force constants in VASP, 4 runs (99 to 102 atoms): 1,017 to 2,217 s each on 16 vCPUs (AMD EPYC, Intel Xeon).", "r²SCAN+rVV10 elastic constants in VASP, 6 runs (99 to 102 atoms): 1,732 to 3,331 s each on 16 vCPUs (AMD EPYC, Intel Xeon).", "HSE06 levels in VASP, 4 runs (99 to 102 atoms): 198 to 327 s each on 16 vCPUs (AMD EPYC, Intel Xeon).", "r²SCAN optical spectrum in VASP, 4 runs (99 to 102 atoms): 533 to 1,272 s each on 16 vCPUs (AMD EPYC, Intel Xeon).", "r²SCAN response to a field in VASP (again, by damped steps, as the Born charges had missed their sum rule), 2 runs (99 atoms): 1,454 to 3,279 s each on 16 vCPUs (AMD EPYC, Intel Xeon)."]}